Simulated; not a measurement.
{"formula": "NaBaCrCl6", "space_group": "P312", "property": "refractive index and optical absorption", "method": {"name": "r²SCAN+U+rVV10 by independent particles, moved to HSE06's gap, without excitons, local fields, phonons or spin–orbit coupling", "program": "dft", "known_error": "We have no test on magnets, and in our tests on 54 other crystals with direct gaps over 1.2 eV, it missed the refractive index measured below the gap by 3% on average."}, "notes": ["In a magnet one shift for all transitions is crude, and those within an ion's own shell, which colour many such crystals, are missing.", "The onsets share the error of HSE06's gap. In our tests on 44 magnetic insulators of 3d metals, HSE06 missed the measured gap, mostly an edge of absorption, by 0.7 eV on average, and was usually too wide.", "The remaining notes are on the crystal's structure and ground state.", "In our tests on five chlorides and bromides, the gap in r²SCAN with a U was up to 1.5 eV too narrow.", "r²SCAN+U+rVV10 can choose the wrong magnetic order, or give one to a crystal that really has none."], "caution": "Some of these results are doubtful; see the notes after them.", "structure": {"cell": {"a": 6.708, "c": 6.35}, "sites": [["Na", "1a", 0, 0, 0], ["Ba", "1d", "1/3", "2/3", 0.5], ["Cr", "1e", "2/3", "1/3", 0], ["Cl", "6l", 0.3732, 0.0544, 0.7827]], "relaxed_in": "r²SCAN+U+rVV10 (U = 1 eV on Cr)", "starting_structure": "a calculated one from the Alexandria database"}, "values": {"refractive_index_at_long_wavelengths": 1.74, "electronic_permittivity": 3.02, "refractive_index_at_589_nm": 1.77, "refractive_index_at_589_nm_by_polarisation": {"across c": 1.77, "along c": 1.78}, "birefringence_at_long_wavelengths": 0.003, "birefringence_at_589_nm": 0.004, "abbe_number": 29, "onset_of_direct_absorption_at_1_per_μm_eV": 4.26, "onset_above_band_gap_eV": 0.08, "onset_of_direct_absorption_at_10_per_μm_eV": 4.56, "direct_absorption_at_589_nm_per_μm": 0, "efficiency_of_an_ideal_solar_cell_0.5_μm_thick_by_direct_absorption_percent": 0.0}, "ground_state": {"method": "r²SCAN+U+rVV10", "program": "dft", "energy_above_hull_meV_per_atom": 67, "magnetic_order": "antiferromagnetic", "kind_of_order_is_decided_in_this_method": false}, "notes_on_the_results": {"notes": ["Every transition is moved up by 1.19 eV, which makes the least direct gap 4.21 eV, as in HSE06. The band gap in HSE06 is 4.19 eV, and without phonons nothing is absorbed between the two.", "The transition across r²SCAN+U+rVV10's least direct gap is forbidden or nearly so: its Kane energy 2|p|²/m is under 0.01 eV. The first transition at that point whose mean Kane energy is 1 eV or more lies 2.20 eV higher.", "Some polarisation reaches 1 per μm at 4.23 eV, and at 4.31 eV all of them do, a spread of 0.08 eV. By axis, it is first reached at 4.28 eV across c and 4.24 eV along c.", "Up to 11 eV, the mean ε₂, smoothed by 0.1 eV, has peaks of 1.4 at 5.0 eV, 5.1 at 6.5 eV, 2.7 at 8.1 eV and 3.2 at 10.0 eV.", "The order of its spins splits polarisations that the given structure makes alike, so the spread of the onsets is unsure, and the birefringence may owe something to that order.", "The remaining notes are on the crystal's structure and ground state.", "The magnetic order is undecided, since the lowest states are too close to rank with confidence.", "The gap depends on the order: in r²SCAN+U+rVV10 and on the same k-points, another state, with a net moment of 3.0 μB per formula unit, has a gap that is 0.13 eV narrower."]}, "run_times": {"this_property": ["HSE06 single point with band energies (18 atoms, 18 k-points, bands at 6 k-points, spin-polarised): 2.8 min on 16 vCPUs (Intel Xeon).", "r²SCAN+U+rVV10 single point with independent-particle optics (18 atoms, 96 k-points, 184 bands, k·p interpolation between the k-points, spin-polarised): 3.2 min on 16 vCPUs (Intel Xeon).", "r²SCAN+U+rVV10 single point with independent-particle optics (18 atoms, 96 k-points, 1 k-point for the optics, 58 empty bands, spin-polarised): 1.8 min on 16 vCPUs (Intel Xeon).", "Together these used 2.1 vCPU-hours."]}}